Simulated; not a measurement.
{"formula": "Sc3AgAl3Si2", "space_group": "P-62m", "property": "relaxed structure and formation energy", "method": {"name": "r²SCAN", "program": "dft", "known_error": "On alloys and other crystals with few anions or none in our tests, it missed measured formation enthalpies by 0.05 eV per atom and volumes by 1.5% on average. Its competing phases and elements may have used one too. Put on one zero, their energies agreed within 0.13 meV per atom in nine of ten, but about one magnetic run in fifty ended in another state."}, "notes": ["A learned potential took the relaxation's first steps, and DFT finished it. No distortion of lower symmetry was looked for, except any that an order of spins or orbitals brings, so the crystal may be unstable against one.", "The hull is built from a list of measured and predicted phases of these elements, in the same method. Most of those were relaxed by a learned potential and then loosely by DFT, which in a few left the potential's cell as it was.", "In our tests the cohesive energies of 22 transition metals missed by 0.4 eV per atom on average, and a compound carries its elements' errors in proportion.", "The states at the Fermi level are averaged over about 0.1 eV.", "The formation energy is relative to hcp Sc (ferromagnetic in r²SCAN, unlike the real metal; the moments lower that metal by about 40 meV per Sc atom), fcc Ag, fcc Al and diamond Si.", "Our list of phases has no other structure of this formula, so none was compared."], "structure": {"cell": {"a": 6.679, "c": 4.073}, "sites": [["Sc", "3f", 0.4212, 0, 0], ["Ag", "1a", 0, 0, 0], ["Al", "3g", 0.7506, 0, 0.5], ["Si", "2d", "1/3", "2/3", 0.5]], "relaxed_in": "r²SCAN", "before_relaxation": {"source": "a guess, made by putting other elements into another crystal's structure, and relaxing or resizing it with learned potentials", "space_group": "P-62m", "cell": {"a": 6.675, "c": 4.074}, "sites": [["Sc", "3f", 0.4242, 0, 0], ["Ag", "1a", 0, 0, 0], ["Al", "3g", 0.7512, 0, 0.5], ["Si", "2d", "1/3", "2/3", 0.5]]}}, "values": {"formation_energy_eV_per_atom": -0.588, "energy_above_hull_meV_per_atom": 13, "cohesive_energy_eV_per_atom": 4.48, "band_gap_eV": 0.0, "states_at_fermi_level_per_eV_per_atom": 0.55, "unenhanced_sommerfeld_coefficient_mJ_per_K2_per_mol_of_atoms": 1.3, "density_g_per_cm3": 4.01, "volume_Å3_per_atom": 17.48, "magnetic_order": "none", "dimensions_of_bonding": 3, "is_polar": false, "nearest_neighbours_Å": {"Al–Si": 2.55, "Ag–Al": 2.63, "Sc–Ag": 2.81}, "neighbours": {"Sc": "1 Ag at 2.81 Å, 4 Si at 2.85 Å, 6 Al (2 at 3.00 and 4 at 3.19 Å) and 4 Sc at 3.46 Å", "Ag": "6 Al at 2.63 Å and 3 Sc at 2.81 Å", "Al": "2 Si at 2.55 Å, 2 Ag at 2.63 Å, 2 Al at 2.89 Å and 6 Sc (2 at 3.00 and 4 at 3.19 Å)", "Si": "3 Al at 2.55 Å and 6 Sc at 2.85 Å"}, "shortest_distances_of_other_pairs_Å": {"Si–Si": 3.86}, "lowest_mixture_of_other_formulas": [{"formula": "ScSi", "space_group": "Cmcm", "share_of_atoms": 0.444, "formation_energy_eV_per_atom": -0.87, "structure_is_from": "the Materials Project"}, {"formula": "ScAl3", "space_group": "Pm-3m", "share_of_atoms": 0.4, "formation_energy_eV_per_atom": -0.481, "structure_is_from": "the Materials Project"}, {"formula": "Ag4Al", "space_group": "P2_13", "share_of_atoms": 0.111, "formation_energy_eV_per_atom": -0.062, "structure_is_by_analogy": true}, {"formula": "ScAg2Al", "space_group": "Fm-3m", "share_of_atoms": 0.044, "formation_energy_eV_per_atom": -0.327, "structure_is_from": "the Materials Project"}], "energy_above_that_mixture_meV_per_atom": 13}, "notes_on_the_results": {"notes": ["The relaxed crystal is itself among the listed phases, one built by analogy with a form of Sc₃CuAl₃Si₂.", "No lower state came from starting with parallel or opposed spins."]}, "run_times": {"relaxation_and_ground_state": ["The learned potential PET-MAD, first guess at the structure, which DFT may not use (9 atoms): 10 s on 4 vCPUs (Intel Xeon).", "r²SCAN single point, 11 runs: from 9 s (9 atoms, 270 k-points, light settings) to 36 s (18 atoms, 135 k-points, spin-polarised, light settings) on 4 vCPUs (AMD EPYC), summing to 3.0 min.", "r²SCAN single point, 3 runs (18 atoms, spin-polarised, light settings): from 19 s (180 k-points) to 25 s (162 k-points) on 16 vCPUs (AMD EPYC), summing to 63 s.", "r²SCAN relaxation (9 atoms, 324 k-points, 5 steps): 23 s on 4 vCPUs (AMD EPYC).", "r²SCAN relaxation (9 atoms, 768 k-points, 4 steps): 12 s on 16 vCPUs (AMD EPYC).", "r²SCAN single point with band energies (9 atoms, 360 k-points, bands at 134 k-points): 22 s on 4 vCPUs (AMD EPYC).", "Together these used 36 vCPU-minutes."]}}